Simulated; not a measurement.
{"material": "amorphous SiO₂/largely crystalline HfO₂ with an oxide layer of 75% Ga and 25% Mo", "family": "dipole layers between amorphous silica and largely crystalline hafnia", "design": {"dopant": "Mo", "codopant": "Ga", "share": 75}, "added_cations_1e14_per_cm2": {"Ga": 5.44, "Mo": 1.81}, "method": "Learned potentials made this structure. NEP89 quenched the two films, and PET-MAD relaxed them, and then, with every mass set to 25 u, melted the middle of the stack at 5000 K, held it at 3200 K for 4.5 ps, cooled it to 1400 K in 9 ps and then to 100 K, and relaxed it. r²SCAN at 500 eV (PAW, Γ point, dipole correction) then relaxed it for up to 12 steps, towards 0.12 eV/Å. Atoms tagged 0 stayed where the potentials put them, and those tagged 2 moved as one body. The undoped stacks' and crystalline oxides' values were calculated beforehand in the DFT code, with the same PAW files. A threshold shift is the vacuum step of a blank, which is the same stack with a layer of HfO₂, less this stack's.", "check_against_measurements": "This method missed its check: for six elements, differences between mean shifts were 0.32 V off, where 0.25 was allowed and predicting no change gives 0.44. That supports a large change's direction, and not its size. The other quantities are unchecked. No measured shift was compared for Ga. No measured shift was compared for Mo.", "limits": "There is no silicon channel, gate metal or fixed charge, and the layer was put at the interface by hand. The potentials have no explicit long-range electrostatics. PET-MAD's energies favour large dipoles more than r²SCAN's do, so it probably exaggerates differences between layers. The slab's free faces can set its gap. The melt's height is fixed by an assumed volume for each oxide, which the added thickness mostly repeats.", "note": "This is one small glass. Its step scatters from glass to glass by 0.6 to 1.2 V, depending on the layer, so only the mean of many is a prediction. A state's shares are as the DFT code divides it among the atoms, and another division would give other shares.", "zero_of_the_shifts": "The blank only adds HfO₂ to HfO₂, which should shift nothing, yet its vacuum step lies 0.26 ± 0.05 V from that of the stack with no layer, for an unknown cause. So the zero of these shifts is unsure by about that much, and those from the blank were mostly more negative than the measured ones.", "threshold_shift_of_all_cells_V": {"mean": 0.204, "standard_error": 0.068, "cells": 126, "mean_from_the_stack_with_no_layer": 0.467}, "r2SCAN": {"vacuum_step_hafnia_less_silica_eV": -1.69, "slab_gap_eV": 2.12, "highest_filled_state_shares": {"O": 0.94, "Si": 0.01, "Hf": 0.02, "Ga": 0.04, "Mo": 0.0}, "lowest_empty_state_shares": {"O": 0.4, "Si": 0.01, "Hf": 0.01, "Ga": 0.02, "Mo": 0.56}, "threshold_shift_V": 0.268, "largest_force_left_eV_per_angstrom": 1.545, "dopants": {"Ga": {"effective_coordination_number": 3.99, "oxygen_bond_angstrom": 1.882, "share_of_its_oxygens_on_Si": 0.43, "share_of_its_oxygens_on_Hf": 0.33}, "Mo": {"effective_coordination_number": 3.82, "oxygen_bond_angstrom": 1.773, "share_of_its_oxygens_on_Si": 0.25, "share_of_its_oxygens_on_Hf": 0.38}}, "Si_O_Si_bridges": 44, "oxygens_on_one_Si": 9, "O_O_bonds": 0}, "structure_from_the_learned_potentials": {"cell_angstrom": [10.5, 10.5, 29.0], "elements": "O O Si O O O O O O Si Si O Si Si Si O O O Si O O O Si O O O Si Si O O Si O O O Si O Si O O Si O O O O O Si O Si O Si Si O O Si Si Si O O O O O Si O O O O Si Si O O O O Hf Hf O Hf O O Hf O Hf O O Hf Hf O Hf O Hf O O O O O O Hf O O O O O Hf O Hf O O Hf Hf O O Hf O O O O O O O O O Hf O O O O Hf O O Hf Hf Hf O O Hf O Hf Hf O O O O O Hf O Ga Ga O O O O O O Mo O O O O Ga Mo Ga O O O O Ga Ga O", "tags": "10000100011111010100010000011110100100011101110110011100100100010010101011121212111122212122221111112211112121212221212212112212111122222222112211111111111111111111111", "positions_angstrom": [[5.284, 4.372, 10.153], [2.27, 1.735, 8.353], [4.449, 5.534, 6.155], [8.019, 7.15, 5.163], [8.524, 3.012, 6.387], [8.742, 4.677, 10.834], [5.318, 6.712, 5.415], [0.569, 9.319, 8.603], [6.514, 10.289, 7.653], [2.914, 0.775, 9.532], [10.466, 8.5, 11.71], [5.545, 8.752, 9.435], [0.513, 1.069, 11.583], [3.56, 5.042, 13.789], [6.81, 8.898, 8.471], [10.121, 2.291, 10.927], [5.598, 1.404, 5.79], [8.327, 9.046, 9.102], [6.651, 0.181, 6.055], [6.735, 7.722, 7.361], [9.37, 0.597, 7.806], [4.073, 4.095, 12.535], [8.494, 4.187, 7.5], [1.124, 5.967, 8.278], [9.398, 8.479, 6.854], [2.342, 7.92, 7.132], [1.857, 1.486, 6.765], [9.891, 3.734, 10.164], [4.344, 0.625, 10.32], [5.323, 9.184, 15.438], [5.506, 4.011, 11.747], [7.057, 4.287, 8.2], [1.436, 8.303, 12.297], [2.818, 5.676, 6.061], [5.484, 4.293, 8.545], [5.071, 5.682, 18.366], [4.62, 2.615, 6.288], [8.17, 0.663, 5.618], [8.886, 5.684, 7.084], [6.382, 5.792, 14.002], [10.25, 10.098, 11.412], [6.073, 9.935, 11.652], [1.88, 10.378, 6.533], [3.865, 8.607, 11.469], [0.749, 4.622, 10.392], [1.071, 6.116, 9.884], [4.791, 5.529, 7.751], [6.664, 8.309, 15.512], [7.165, 7.525, 11.145], [1.972, 9.331, 7.767], [1.638, 6.504, 6.812], [6.249, 2.602, 11.887], [1.865, 0.905, 10.732], [2.782, 7.486, 11.876], [9.27, 1.555, 6.483], [6.573, 7.714, 5.741], [2.44, 6.678, 10.492], [0.367, 1.914, 6.206], [4.869, 4.063, 5.556], [7.532, 0.075, 13.364], [4.868, 2.918, 7.889], [9.285, 6.987, 6.201], [3.149, 9.836, 8.759], [6.444, 5.193, 12.484], [9.59, 3.572, 8.528], [6.321, 9.27, 5.268], [4.871, 9.57, 10.64], [9.541, 9.507, 8.11], [2.452, 4.297, 14.696], [3.066, 2.214, 5.968], [6.743, 7.444, 13.978], [0.346, 6.641, 5.81], [4.987, 4.261, 19.668], [8.435, 4.423, 19.732], [10.196, 8.493, 20.099], [3.189, 0.763, 22.3], [4.918, 2.89, 18.083], [8.438, 9.854, 21.821], [4.933, 9.558, 19.704], [6.687, 7.449, 23.834], [10.322, 1.577, 18.314], [8.654, 2.218, 14.797], [10.206, 5.719, 20.233], [6.561, 1.622, 18.263], [10.188, 6.01, 22.311], [3.184, 4.636, 23.785], [8.442, 3.346, 23.408], [10.273, 4.34, 15.716], [4.94, 8.597, 23.405], [6.676, 0.518, 20.05], [1.44, 7.126, 22.019], [4.937, 1.881, 22.014], [4.939, 7.128, 22.016], [3.186, 9.886, 23.768], [8.536, 8.24, 18.23], [8.452, 9.648, 19.685], [10.133, 3.176, 19.527], [10.195, 0.53, 20.093], [0.847, 5.434, 18.018], [6.463, 1.243, 16.151], [10.187, 7.448, 23.834], [3.189, 6.009, 22.311], [3.234, 0.527, 20.145], [1.428, 4.348, 19.618], [1.637, 9.745, 14.828], [8.515, 0.651, 18.139], [6.688, 6.013, 22.308], [3.231, 1.723, 18.42], [10.192, 2.196, 23.828], [1.494, 0.461, 18.269], [8.439, 8.6, 23.406], [4.879, 0.389, 18.127], [8.444, 4.605, 21.828], [1.443, 1.88, 22.009], [1.434, 9.852, 21.821], [6.758, 5.686, 20.225], [6.691, 9.892, 23.777], [3.213, 8.484, 20.005], [4.944, 9.853, 21.822], [10.193, 4.638, 23.785], [1.495, 9.507, 19.737], [3.189, 2.193, 23.834], [8.46, 5.724, 18.253], [1.415, 8.034, 18.258], [4.934, 4.602, 21.829], [4.938, 3.345, 23.409], [2.928, 6.086, 16.692], [6.689, 4.639, 23.779], [3.327, 6.981, 18.356], [6.713, 7.017, 18.481], [10.149, 7.046, 18.642], [3.027, 5.72, 20.013], [8.437, 7.129, 22.017], [10.19, 0.761, 22.301], [6.688, 2.199, 23.83], [1.439, 8.596, 23.406], [6.688, 0.763, 22.302], [3.191, 7.446, 23.837], [10.188, 9.89, 23.776], [8.44, 1.88, 22.014], [4.944, 8.183, 18.19], [3.146, 3.183, 19.872], [1.441, 3.345, 23.407], [1.439, 4.601, 21.826], [4.858, 0.443, 15.507], [5.972, 1.012, 12.685], [0.96, 1.346, 13.152], [0.341, 1.32, 16.012], [10.365, 7.2, 10.492], [6.846, 3.177, 19.634], [3.141, 1.192, 16.037], [6.72, 8.495, 19.956], [8.656, 3.735, 15.699], [4.936, 5.458, 14.606], [1.714, 3.097, 17.734], [8.003, 9.226, 15.629], [6.701, 7.05, 16.471], [1.824, 4.672, 16.455], [1.644, 0.907, 14.917], [7.393, 8.775, 12.509], [7.547, 4.944, 14.851], [3.111, 6.462, 13.062], [9.22, 7.978, 12.59], [8.297, 3.151, 17.341], [8.518, 6.424, 11.181], [7.808, 0.456, 15.136], [4.574, 1.001, 13.806]]}, "structure_after_r2SCAN": {"cell_angstrom": [10.5, 10.5, 29.0], "elements": "O O Si O O O O O O Si Si O Si Si Si O O O Si O O O Si O O O Si Si O O Si O O O Si O Si O O Si O O O O O Si O Si O Si Si O O Si Si Si O O O O O Si O O O O Si Si O O O O Hf Hf O Hf O O Hf O Hf O O Hf Hf O Hf O Hf O O O O O O Hf O O O O O Hf O Hf O O Hf Hf O O Hf O O O O O O O O O Hf O O O O Hf O O Hf Hf Hf O O Hf O Hf Hf O O O O O Hf O Ga Ga O O O O O O Mo O O O O Ga Mo Ga O O O O Ga Ga O", "tags": "10000100011111010100010000011110100100011101110110011100100100010010101011121212111122212122221111112211112121212221212212112212111122222222112211111111111111111111111", "positions_angstrom": [[5.386, 4.478, 10.146], [2.27, 1.735, 8.353], [4.449, 5.534, 6.155], [8.019, 7.15, 5.163], [8.524, 3.012, 6.387], [8.659, 4.514, 10.887], [5.318, 6.712, 5.415], [0.569, 9.319, 8.603], [6.514, 10.289, 7.653], [2.904, 0.767, 9.523], [10.442, 8.334, 11.551], [5.489, 8.789, 9.371], [0.392, 0.907, 11.406], [3.616, 4.989, 13.624], [6.81, 8.898, 8.471], [10.08, 2.196, 10.828], [5.598, 1.404, 5.79], [8.316, 9.095, 9.093], [6.651, 0.181, 6.055], [6.735, 7.722, 7.361], [9.37, 0.597, 7.806], [4.17, 4.068, 12.387], [8.494, 4.187, 7.5], [1.124, 5.967, 8.278], [9.398, 8.479, 6.854], [2.342, 7.92, 7.132], [1.857, 1.486, 6.765], [9.864, 3.7, 10.16], [4.329, 0.672, 10.308], [5.178, 9.222, 15.005], [5.623, 4.028, 11.707], [7.057, 4.287, 8.2], [1.405, 8.209, 12.228], [2.818, 5.676, 6.061], [5.484, 4.293, 8.545], [4.848, 5.559, 17.703], [4.62, 2.615, 6.288], [8.17, 0.663, 5.618], [8.886, 5.684, 7.084], [6.371, 6.006, 14.208], [10.178, 9.946, 11.237], [6.139, 9.977, 11.515], [1.88, 10.378, 6.533], [3.856, 8.65, 11.438], [0.709, 4.598, 10.404], [1.099, 6.089, 9.877], [4.791, 5.529, 7.751], [6.538, 8.414, 15.03], [7.173, 7.532, 10.797], [1.972, 9.331, 7.767], [1.638, 6.504, 6.812], [6.472, 2.684, 11.743], [1.825, 0.815, 10.7], [2.804, 7.466, 11.812], [9.27, 1.555, 6.483], [6.573, 7.714, 5.741], [2.517, 6.568, 10.483], [0.367, 1.914, 6.206], [4.869, 4.063, 5.556], [7.804, 0.102, 13.108], [4.868, 2.918, 7.889], [9.285, 6.987, 6.201], [3.149, 9.836, 8.759], [6.514, 5.292, 12.539], [9.59, 3.572, 8.528], [6.321, 9.27, 5.268], [4.857, 9.61, 10.59], [9.541, 9.507, 8.11], [2.507, 4.098, 14.359], [3.066, 2.214, 5.968], [6.635, 7.592, 13.543], [0.346, 6.641, 5.81], [4.76, 4.176, 19.049], [8.284, 4.301, 19.099], [9.975, 8.37, 19.464], [2.977, 0.648, 21.676], [4.682, 2.774, 17.524], [8.226, 9.74, 21.197], [4.703, 9.449, 19.064], [6.475, 7.335, 23.21], [10.042, 1.512, 17.813], [8.496, 2.484, 14.188], [9.974, 5.642, 19.608], [6.358, 1.523, 17.738], [9.976, 5.896, 21.687], [2.972, 4.521, 23.161], [8.23, 3.231, 22.784], [10.417, 4.308, 15.02], [4.728, 8.482, 22.781], [6.356, 0.382, 19.463], [1.228, 7.012, 21.395], [4.725, 1.766, 21.39], [4.727, 7.014, 21.392], [2.974, 9.772, 23.144], [8.273, 8.074, 17.641], [8.226, 9.482, 19.108], [9.988, 3.056, 19.136], [10.013, 0.375, 19.52], [0.677, 5.327, 17.468], [6.596, 1.248, 15.743], [9.975, 7.334, 23.21], [2.976, 5.895, 21.687], [3.04, 0.411, 19.483], [1.218, 4.234, 19.056], [1.176, 9.368, 14.646], [8.258, 0.519, 17.707], [6.476, 5.898, 21.684], [2.975, 1.64, 17.809], [9.98, 2.081, 23.204], [1.242, 0.361, 17.624], [8.226, 8.485, 22.782], [4.638, 0.295, 17.347], [8.231, 4.49, 21.204], [1.23, 1.765, 21.385], [1.222, 9.737, 21.197], [6.554, 5.589, 19.569], [6.479, 9.777, 23.153], [3.0, 8.384, 19.368], [4.732, 9.738, 21.198], [9.981, 4.524, 23.161], [1.261, 9.417, 19.11], [2.976, 2.078, 23.21], [8.251, 5.583, 17.586], [1.196, 7.952, 17.647], [4.722, 4.488, 21.205], [4.726, 3.231, 22.785], [2.647, 6.122, 16.057], [6.477, 4.524, 23.155], [3.112, 6.895, 17.747], [6.492, 6.866, 17.875], [9.942, 6.938, 18.008], [2.86, 5.608, 19.401], [8.225, 7.014, 21.393], [9.978, 0.646, 21.677], [6.476, 2.084, 23.206], [1.227, 8.481, 22.782], [6.476, 0.649, 21.678], [2.979, 7.332, 23.213], [9.976, 9.775, 23.152], [8.228, 1.765, 21.39], [4.76, 8.066, 17.551], [2.916, 3.073, 19.276], [1.229, 3.23, 22.783], [1.227, 4.486, 21.202], [4.816, 0.478, 15.192], [6.239, 1.077, 12.533], [0.755, 1.104, 13.028], [-0.479, 0.88, 15.6], [10.517, 7.244, 10.317], [6.67, 3.105, 18.987], [2.762, 0.98, 15.442], [6.473, 8.35, 19.347], [8.778, 3.793, 15.283], [4.945, 5.316, 14.533], [1.429, 2.947, 17.169], [7.888, 9.204, 15.382], [6.445, 6.896, 15.704], [1.659, 4.597, 15.904], [1.139, 0.53, 14.752], [7.543, 8.806, 12.128], [7.694, 5.111, 14.714], [3.212, 6.458, 12.999], [9.168, 7.864, 12.441], [8.638, 3.013, 16.929], [7.891, 6.029, 11.384], [8.089, 0.474, 14.896], [4.807, 1.242, 13.595]]}, "run_times": ["melt and quench of 2 cells with the learned potential PET-MAD, 64 runs (167 atoms): 2,276 to 6,122 s each on 4 vCPUs (AMD EPYC, Intel Xeon).", "r²SCAN relaxation, 128 runs (167 atoms): 87 to 890 s each on 16 vCPUs (AMD EPYC, Intel Xeon).", "HSE06 single point, 4 runs (167 atoms): 673 to 1,024 s each on 16 vCPUs (AMD EPYC, Intel Xeon)."]}